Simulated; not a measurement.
{"formula": "FeAuZn", "space_group": "P4/nmm", "property": "orbital make-up of the electronic states", "method": {"name": "r²SCAN, with Löwdin's projections of the states", "program": "our DFT code", "known_error": "In our tests on 61 crystals, our DFT code and VASP agreed within 0.05 eV on a centre and 1 point on a share nine times in ten, but another choice of orbitals often changes a share by 10 to 60% of itself, and typically moves a centre by 0.1 eV, or by 0.3 for an early metal's d and 0.7 for a metal's p."}, "notes": ["Our DFT code projects the states on free atoms' orbitals, made orthogonal by Löwdin's method, and our own script averages over energy, so counts and shares are approximate.", "A shell's centre is the mean energy of the middle 80% of its filled states, over all its element's atoms, and its marks are the means around their 10% and 90% points. Its count includes its share of the bonds, so a formally empty shell has one too.", "In our tests against measurement (in arXiv:1505.05245 and arXiv:2007.11150), r²SCAN put the d states of Zn and Cd 1.6 to 3.2 eV too high.", "Energies are from the Fermi level, and states are counted down to −12 eV, or −17 for Zn 3d. A shell may have gaps between its marks, so its centre is a mean and needn't be a level. Weight in a distant band can pull a mark far out, and the centre too.", "Densities of states are of both spins, and are converged to about 5%, except beside narrow peaks and in dips. Those at the Fermi level are averaged over about 0.1 eV, so beside a steep edge they take in its tail.", "These states are calculated without spin–orbit coupling, which would split Au 5d.", "The remaining notes are on the crystal's structure and ground state.", "r²SCAN puts the magnetic metals Cr, Fe and Co too low in energy beside many of their compounds, so one that has been made can seem unstable, most of all where that element is among its competing phases.", "r²SCAN can give a metal moments that are too large, or that the real one lacks, and can choose the wrong order."], "caution": "Some of these results are doubtful; see the notes after them.", "structure": {"origin_choice": 2, "cell": {"a": 3.068, "c": 9.199}, "sites": [["Fe", "2c", 0.25, 0.25, 0.0618], ["Au", "2c", 0.25, 0.25, 0.3896], ["Zn", "2c", 0.25, 0.25, 0.7785]], "relaxed_in": "r²SCAN", "starting_structure": "a calculated one from the Alexandria database"}, "values": {"filled_shells": {"Fe 3d": {"electrons_per_atom": 6.8, "centre_eV": -2.65, "lower_mark_eV": -4.6, "upper_mark_eV": -0.8}, "Au 5d": {"electrons_per_atom": 9.8, "centre_eV": -4.74, "lower_mark_eV": -6.7, "upper_mark_eV": -3.1}, "Zn 3d": {"electrons_per_atom": 10.0, "centre_eV": -7.64, "lower_mark_eV": -8.0, "upper_mark_eV": -6.7}}, "states_at_the_fermi_level_per_eV_per_atom": 0.37, "mean_states_per_eV_per_atom_in_ranges_from_the_fermi_level": {"−1.5 to 0 eV": 0.54, "−0.3 to 0 eV": 0.39, "0 to 0.3 eV": 0.46, "0 to 1.5 eV": 0.41}, "shares_at_the_fermi_level_percent": {"Fe 3d": 48, "Au 5d": 6, "Zn 3d": 1, "the rest": 45}, "states_at_the_fermi_level_per_eV_per_atom_of_its_element": {"Fe 3d": 0.53, "Au 5d": 0.066, "Zn 3d": 0.009}}, "ground_state": {"method": "r²SCAN", "program": "our DFT code", "energy_above_hull_meV_per_atom": 89, "magnetic_order": "antiferromagnetic"}, "notes_on_the_results": {"notes": ["Within 1.5 eV of the Fermi level the density of states, per eV and atom and averaged over about 0.1 eV, is highest (0.85) at the lower end of that range. Within 1.5 eV of the Fermi level it is lowest (0.30) at +1.00 eV.", "The rest of the states lies in shells that aren't named, such as most elements' outer s, or in no orbital, as between the atoms. At the Fermi level it is so large that the named shells are a poor description. Most metals' empty p shells aren't projected on, so their neighbours' counts and shares take in part of that weight."]}, "run_times": {"this_property": ["Our DFT code, r²SCAN single point with density of states (12 atoms, 432 k-points, 1,764-point k-mesh for the density of states, spin-polarised): 99 s on 16 vCPUs (Intel Xeon)."]}}